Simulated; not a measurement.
{"formula": "Li2BeF4", "space_group": "R-3", "property": "relaxed structure and ground state", "method": {"name": "AM05", "program": "VASP 6.6.1", "in_general": "The crystal is relaxed with density functional theory in VASP, a plane-wave PAW code, using AM05, a GGA functional, with spin. DFT starts from a learned potential's guess (PET-MAD or PET-OMat) where that lies near the starting structure, and from the starting structure too where the guess goes far. A few collinear magnetic orders are tried wherever a moment survives, and the relaxation keeps the starting symmetry unless such an order lowers it. All this is at 0 K, for perfectly ordered crystals, without zero-point energy, spin–orbit coupling, a Hubbard U or long-range dispersion forces. VASP gives the energies, forces and stresses, and our own optimiser moves the atoms and the cell, with the stress corrected for the finite cutoff."}, "values": {"volume_Å3_per_atom": 11.13, "density_g_per_cm3": 2.11, "band_gap_eV": 7.85, "least_direct_gap_eV": 7.85, "magnetic_order": "none"}, "structure": {"cell": {"a": 13.428, "c": 8.979}, "sites": [["Li", "18f", 0.0147, 0.2069, 0.0852], ["Li", "18f", 0.0207, 0.2149, 0.4189], ["Be", "18f", 0.0144, 0.2105, 0.7504], ["F", "18f", 0.0056, 0.3222, 0.7509], ["F", "18f", 0.0736, 0.2027, 0.8959], ["F", "18f", 0.0809, 0.2081, 0.6079], ["F", "18f", 0.1049, 0.216, 0.2521]], "relaxed_in": "AM05", "starting_structure": "a measured one from the Crystallography Open Database", "before_relaxation": {"space_group": "R-3", "cell": {"a": 13.29, "c": 8.91}, "sites": [["Li", "18f", 0.0163, 0.2073, 0.0849], ["Li", "18f", 0.0215, 0.2154, 0.4184], ["Be", "18f", 0.0155, 0.2117, 0.7507], ["F", "18f", 0.0059, 0.3232, 0.7514], ["F", "18f", 0.075, 0.2035, 0.8959], ["F", "18f", 0.0818, 0.2092, 0.6077], ["F", "18f", 0.1058, 0.2163, 0.2519]]}}, "measured": ["Measured at an unlisted temperature: a = 13.290 Å and c = 8.910 Å (Burns and Gordon, Acta Crystallographica 20, 135, 1966; COD 2310361). The relaxed volume is 2.9% larger. In the measured cell, the relaxed fractional coordinates put every atom within 0.02 Å of its measured place."], "notes_on_the_results": {"notes": ["Relaxed Li₂BeF₄: space group R-3, 42 atoms in the primitive cell, 11.13 Å³ per atom, 2.11 g/cm³", "Neighbours: Li1 and Li2 have 4 F at 1.87 to 1.91 Å [LiF₄ tetrahedron, angles 104 to 117°]. Be has 4 F (2 at 1.56 and 2 at 1.57 Å) [BeF₄ tetrahedron]. F1, F2, F3 and F4 have 1 Be at 1.56 to 1.57 Å and 2 Li at 1.87 to 1.91 Å. The shortest Li–Be distance is 2.98 Å and Li–Li 3.00 Å.", "Elemental F couldn't be calculated in AM05, so there is no formation energy.", "Magnetism: no moments survive from a start with parallel spins.", "Band gap (AM05): 7.85 eV, direct, at Γ. The valence bands are as high at a point near k = (0.01, 0.06, 0.32), to within 0.01 eV. Here k is in the reciprocal axes of the conventional cell."]}, "run_times": {"this_calculation": ["The learned potential PET-MAD, first guess at the structure, which DFT may not use (42 atoms): 11 s on 4 vCPUs (AMD EPYC).", "VASP, AM05 single point, 2 runs (42 atoms): 1.8 min (3×3×3 k-mesh, spin-polarised, light settings) and 2.9 min (54 k-points) on 32 vCPUs (AMD EPYC).", "The learned potential PET-OMat, finite-difference Hessian to precondition DFT's relaxation (42 atoms): 13 s on 4 vCPUs (AMD EPYC).", "VASP, AM05 relaxation (42 atoms, 3×3×3 k-mesh, 3 steps): 12 min on 32 vCPUs (AMD EPYC).", "VASP, AM05 single point with band energies (42 atoms, 3×3×3 k-mesh, bands at 89 k-points): 8.6 min on 32 vCPUs (AMD EPYC).", "Together these used 13 vCPU-hours."]}}